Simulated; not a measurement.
{"formula": "Ca3Pt4Ga4", "space_group": "I-43m", "property": "electric field gradients and quadrupole couplings", "method": {"name": "r²SCAN", "program": "dft", "known_error": "These runs use's own PAW data, which differ from the ground state's."}, "notes": ["The gradients are for atoms at rest. Vzz is the tensor's principal value of largest size. A coupling is the size of eQVzz/h, for the isotope's tabulated quadrupole moment Q (Stone, IAEA, INDC(NDS)-0833, 2021).", "Spin–orbit coupling is left out, which can move the gradients at and beside Pt. In our tests it moved some heavy elements' by next to nothing, and Bi's in Bi₂Se₃ by over half.", "We haven't compared a gradient at Pt with measurement, so the known error doesn't cover it."], "caution": "Some of these results are doubtful; see the notes after them.", "structure": {"cell": {"a": 7.699}, "sites": [["Ca", "6b", 0, 0.5, 0.5], ["Pt", "8c", 0.1367, 0.1367, 0.1367], ["Ga", "8c", 0.3141, 0.3141, 0.3141]], "relaxed_in": "r²SCAN", "starting_structure": "a calculated one from the Alexandria database"}, "values": {"sites": {"Ca": {"Vzz_1e21_V_per_m2": -6.11, "asymmetry": 0.0, "isotope": "43Ca", "quadrupole_coupling_size_MHz": 6.03, "highest_NQR_line_MHz": 1.29}, "Pt": {"Vzz_1e21_V_per_m2": -2.98, "asymmetry": 0.0, "Vzz_axis": "along ⟨111⟩ (towards a neighbouring Ga)"}, "Ga": {"Vzz_1e21_V_per_m2": -11.5, "asymmetry": 0.0, "isotope": "69Ga", "quadrupole_coupling_size_MHz": 47.4, "highest_NQR_line_MHz": 23.7}}}, "ground_state": {"method": "r²SCAN", "program": "dft", "energy_above_hull_meV_per_atom": 50, "magnetic_order": "none"}, "notes_on_the_results": {"notes": ["Among the atoms of Pt, Vzz lies along 4 different directions.", "By Löwdin's projections in the DFT code, Pt's d orbitals hold 9.03 electrons, and dxy + dx²−y² − (dxz + dyz)/2 − dz² is +0.04, with z along the axis of Vzz. These counts move charge from anions to cations, so they compare only between sites with like neighbours, and to about 0.03 electron. A positive imbalance makes Vzz more positive, but uneven p orbitals, which aren't counted, often outweigh it.", "The gradient at Pt is what is left of large parts that cancel.", "At Ca and Ga, a coarser mesh of k-points may change the gradient by up to a quarter, or by 0.04 × 10²¹ V/m² where it is small."]}, "run_times": {"this_property": ["r²SCAN single point with electric field gradients (11 atoms, 10×10×10 k-mesh): 65 s on 4 vCPUs (Intel Xeon).", "r²SCAN single point with electric field gradients on a coarser k-mesh as a check (11 atoms, 8×8×8 k-mesh): 18 s on 4 vCPUs (Intel Xeon).", "r²SCAN single point (11 atoms, 8×8×8 k-mesh): 26 s on 4 vCPUs (AMD EPYC).", "Together these used 7.3 vCPU-minutes."]}}